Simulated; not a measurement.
{"formula": "Na2ZrSi2O7", "space_group": "P-1", "property": "band gap", "method": {"name": "HSE06, without phonons or spin–orbit coupling, but for the values that name the coupling", "program": "dft"}, "values": {"band_gap_eV": 6.51, "gap_type": "direct", "valence_top_at": "Γ", "conduction_bottom_at": "Γ", "least_direct_gap_eV": 6.51, "band_gap_with_spin_orbit_eV": 6.51}, "structure": {"cell": {"a": 5.436, "b": 6.579, "c": 8.836, "alpha": 71.28, "beta": 87.13, "gamma": 85.51}, "sites": [["Na", "2i", 0.2426, 0.382, 0.1009], ["Na", "2i", 0.2624, 0.153, 0.5052], ["Zr", "2i", 0.2824, 0.791, 0.2714], ["Si", "2i", 0.1806, 0.5618, 0.664], ["Si", "2i", 0.2737, 0.8509, 0.8542], ["O", "2i", 0.0327, 0.0083, 0.7943], ["O", "2i", 0.1036, 0.5042, 0.3235], ["O", "2i", 0.215, 0.6156, 0.8339], ["O", "2i", 0.2084, 0.7801, 0.5137], ["O", "2i", 0.3358, 0.7812, 0.0412], ["O", "2i", 0.3817, 0.3719, 0.6607], ["O", "2i", 0.4781, 0.0691, 0.2521]], "relaxed_in": "r²SCAN", "starting_structure": "a measured one from the Crystallography Open Database"}, "ground_state": {"method": "r²SCAN", "program": "dft", "energy_above_hull_meV_per_atom": 0, "band_gap_eV": 5.42, "magnetic_order": "none"}, "notes_on_the_results": {"notes": ["Spin–orbit coupling doesn't change the gap in r²SCAN on this structure, and so is taken not to change HSE06's."], "on_the_method": {"known_error": "In our tests on 19 crystals other than halides to which it gave over 6 eV, HSE06 missed the measured gap, mostly an edge of absorption, by 0.65 eV on average, and was usually too narrow."}}, "run_times": {"this_property": ["HSE06 single point with band energies (24 atoms, 18 k-points, bands at 6 k-points): 35 s on 16 vCPUs (Intel Xeon).", "r²SCAN+SOC single point with band energies (24 atoms, 45 k-points, with a search for the band edges over many further k-points): 26 s on 16 vCPUs (AMD EPYC).", "Together these used 16 vCPU-minutes.", "Of these, the runs added for a study of the band edges with spin–orbit coupling (methods run: r²SCAN+SOC) used 6.9 vCPU-minutes.", "A calculation may also rest on runs that weren't added for it."]}}